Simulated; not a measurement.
{"formula": "Zr3Co8Zn", "space_group": "R3m", "property": "magnetocrystalline anisotropy and orbital moments", "method": {"name": "r²SCAN with spin–orbit coupling, in the projected form, by second variation, summed by tetrahedra, without the spins' canting", "program": "dft", "known_error": "On 20 ferromagnetic metals in our tests, given their measured structures and orders, it had the measured easy direction for 16 and the anisotropy constant within a factor of two for 10, but another order can reverse its sign. r²SCAN has no unique form for spins that can tilt. On 60 random magnets with small cells, in the DFT code but with smearing, older PAW data and coarser k-meshes, the spin–orbit part in its multicollinear form, which we trust less, differed from the projected form's by a median of 21%, and had the other sign for 6."}, "notes": ["The anisotropy field is 2K/M, the magnetic hardness is √(K/μ₀M²), and the bound on the energy product is for a coercivity as large as that field.", "The anisotropy is for 0 K, and includes the dipolar energy. We haven't tested the orbital moments against measurements.", "An element's sites are numbered as they come in the structure.", "The remaining notes are on the crystal's structure and ground state.", "r²SCAN puts the magnetic metals Cr, Fe and Co too low in energy beside many of their compounds, so one that has been made can seem unstable, most of all where that element is among its competing phases.", "r²SCAN can give a metal moments that are too large, or that the real one lacks, and can choose the wrong order."], "structure": {"cell": {"a": 4.848, "c": 23.811}, "sites": [["Zr", "3a", 0, 0, 0], ["Zr", "3a", 0, 0, 0.1283], ["Zr", "3a", 0, 0, 0.5125], ["Co", "3a", 0, 0, 0.3176], ["Co", "3a", 0, 0, 0.8174], ["Co", "9b", 0.1664, 0.8336, 0.4002], ["Co", "9b", 0.1657, 0.8343, 0.9011], ["Zn", "3a", 0, 0, 0.6336]], "relaxed_in": "r²SCAN", "starting_structure": "a calculated one from the Open Quantum Materials Database"}, "values": {"anisotropy_constant_MJ_per_m3": 0.2, "anisotropy_energy_meV_per_magnetic_atom": 0.025, "easy_axis": "c", "direction_is_clear_of_the_k_point_error": true, "anisotropy_field_T": 0.75, "magnetic_hardness_parameter": 0.75, "bound_on_the_energy_product_kJ_per_m3": 87, "spin_magnetisation_T": 0.66, "orbital_moments_μB": {"spins along c": {"Zr1": -0.017, "Zr2": -0.017, "Zr3": -0.024, "Co1": 0.083, "Co2": 0.095, "Co3": 0.066, "Co4": 0.073}, "spins along a": {"Zr1": -0.017, "Zr2": -0.02, "Zr3": -0.024, "Co1": 0.073, "Co2": 0.07, "Co3": 0.078, "Co4": 0.075}}}, "ground_state": {"method": "r²SCAN", "program": "dft", "energy_above_hull_meV_per_atom": 29, "magnetic_order": "ferromagnetic"}, "notes_on_the_results": {"notes": ["Spin–orbit coupling is added to the collinear state by second variation. In r²SCAN the spin moments within atomic spheres are Zr1 −0.33, Zr2 −0.35, Zr3 −0.37, Co1 1.56, Co2 1.42, Co3 1.47, Co4 1.47, Zn −0.03 μB. The magnetic atoms are taken to be those of Co1, Co2, Co3 and Co4.", "The easy axis is c. Spins at right angles to it, along a, cost 0.0250 meV per magnetic atom more, so K = 0.198 MJ/m³, to within about 0.033 from the k-points and how they are summed.", "In meV per magnetic atom, the energy along a less that along c is made of +0.0204 from spin–orbit coupling in second variation with smearing, +0.0045 from removing the smearing and +0.0000 from the dipolar fields between the atoms (without a sample's shape). Half the change in each element's spin–orbit energy is Zr +0.0031, Co +0.0158, Zn −0.0002. That splits what two elements cause together equally between them, and would add up to the first part if second order were exact.", "Orbital moments are means over a site's atoms, projected on orthogonalised (Löwdin) atomic orbitals, in second variation, and positive where parallel to the atom's spin.", "The dipolar part is summed over the spin density of the run without spin–orbit coupling. It leaves out each atom's field on itself, taking an atom to be all the points that lie nearest to it. With touching spheres as the atoms, it would be +0.0001 meV per magnetic atom, in place of +0.0000.", "In its projected form, r²SCAN sees the spin density only along the direction that is being tested, so a tilt of the spins away from that direction has no exchange field. Symmetry lets the spins cant when they lie along some of these directions. The projected form leaves out the energy of that canting, which can exceed the whole anisotropy, and reverse its sign.", "The finest k-mesh has 2,048 points. The directions' energies are summed on it by tetrahedra, which have no smearing but converge more slowly with the k-mesh. The density, the spin and orbital moments and the elements' shares have a Gaussian smearing of 0.1 eV. The PAW data and the cutoff, of 561 eV, are the defaults of the DFT code."]}, "run_times": {"this_property": ["r²SCAN single point (12 atoms, 256 k-points, spin-polarised): 2.0 min on 4 vCPUs (Intel Xeon).", "NumPy and SciPy, dipolar sum over the spin density: 15 s on 4 vCPUs (Intel Xeon).", "r²SCAN single point with force-theorem magnetic anisotropy, continued from the converged state (12 atoms, 256 k-points, 2,048-point k-mesh for the non-self-consistent bands, spin-polarised): 21 min on 4 vCPUs (Intel Xeon).", "Together these used 95 vCPU-minutes."]}}